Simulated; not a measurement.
{"material": "GaN with Ca on 16.7% of the cation sites and Hf on 16.7% of the cation sites, as a (0001) film at -2% biaxial strain", "wanted": "its permittivity, stiffness and piezoelectric constants", "series": ["GaN with 8 X on cation sites and 8 Hf on cation sites, in a cell of 48 formula units, as a film at -2% strain: the element X changes", "GaN with 8 Ca on cation sites and 8 X on cation sites, in a cell of 48 formula units, as a film at -2% strain: the element X changes", "GaN with n Ca on cation sites and n Hf on cation sites, in a cell of 48 formula units, as a film at -2% strain: the number n changes", "GaN with 8 Ca on cation sites and 8 Hf on cation sites, in a cell of 48 formula units, as a film: the strain changes"], "method": "Plane-wave PAW DFT in our DFT code, at 0 K, in a neutral periodic cell of 48 formula units, Ga32Ca8Hf8N48, with a smooth cutoff centred at 570 eV (510 in HSE06). Structures were searched with the learned potential PET-MAD, and relaxed on the forces of r²SCAN+rVV10. The cations are in one fixed quasi-random arrangement. The film is a bulk cell with no surfaces, whose plane is held at this strain from the same composition's stress-free wurtzite phase (positive is tensile). Its height is free. Values in r²SCAN, PBEsol and LDA are each relaxed again in that functional, on its own lattice. Gaps are between the last filled and the first empty level on four k-points that include Γ, after a search for lower electronic states, and HSE06's are on the r²SCAN+rVV10 structures. Optical permittivities and Born charges are by perturbation theory, on k-points that our DFT code refines. The ions' harmonic response, the stiffness and the Berry phases are by finite differences on a shifted 2×2×2 k-mesh.", "definitions": "Permittivities are relative and at fixed strain, stiffnesses are at fixed field, and piezoelectric constants are the proper ones. All are those of one domain, with no part from moving walls, hopping defects or a change of phase. Axis 3 is c, from a cation to the anion that it bonds along c, and the tensors are averaged about it. d33f = e33/C33 and e31f = e31 − e33·C13/C33 are a clamped film's, kt² = e33²/(e33² + ε₀·ε33·C33), and the sound speed is the longitudinal one at open circuit. Stiffnesses are the slopes of the stress in the strained state, and C13 is that of σ3. The effective polar frequency is that at which one vibration with all the Born charges' strength would give the ions' part of the permittivity. The shifts are means along axis 3, for a field or a strain along it, and linearity is tested only there. Coordinations are Hoppe's effective ones.", "known_errors": ["Mean errors of r²SCAN+rVV10 against measurements at room temperature, with marks that were set beforehand: undoped wurtzites' stiffness, 5% on 15 values (mark 10%); undoped wurtzites' piezoelectric constants, 17% on 6 values (mark 20%); undoped wurtzites' static permittivity, 8% on 5 values (mark 15%); d33 in wurtzite alloys other than AlScN, 57% on 4 values (mark 30%), which misses; their gain in d33, 37% on 6 changes with doping (mark 50%); wurtzites' optical permittivity, 12% on 11 values (mark 10%) and 37% on 5 changes with doping (mark 50%), which misses.", "For GaN alone, the sizes were off by these amounts: static permittivity +0 to +1% (2 values); stiffness −2 to +5% (5 values); optical permittivity +1% (1 value).", "Most alloys' measured values are films' or resonators', and laboratories differ by up to about half, so that error may not all be the method's. Strained films, GaN's piezoelectric constants and hosts other than AlN, GaN and ZnO weren't checked against measurements.", "Against denser k-meshes, in three alloys, the semilocal permittivities, stiffnesses and e33 moved by 0.2% at most, and the shears' e by under 2%.", "In 8 polar cells VASP, along our DFT code's patterns of shifts, differed on average by 12.6% in the ions' part of ε33, 1.2% in e33 and 0.3% in C33.", "In 12 nitride alloys, the standard deviation between two or three quasi-random arrangements was 0 to 8% in e33, 1 to 12% in d33f and 0 to 5% in ε33."], "phases": {"wurtzite": {"static_permittivity_33": {"r²SCAN+rVV10": 12.51, "r²SCAN": 12.69, "PBEsol": 13.25, "LDA": 12.77}, "static_permittivity_11": {"r²SCAN+rVV10": 10.75, "r²SCAN": 10.76, "PBEsol": 11.41, "LDA": 11.14}, "optical_permittivity_33": {"r²SCAN+rVV10": 5.92, "r²SCAN": 5.89, "PBEsol": 6.48, "LDA": 6.38}, "optical_permittivity_11": {"r²SCAN+rVV10": 5.74, "r²SCAN": 5.71, "PBEsol": 6.28, "LDA": 6.2}, "e33_C_per_m2": {"r²SCAN+rVV10": 0.88, "r²SCAN": 0.79, "PBEsol": 0.84, "LDA": 0.92}, "e31_C_per_m2": {"r²SCAN+rVV10": -0.7, "r²SCAN": -0.67, "PBEsol": -0.67, "LDA": -0.7}, "e15_C_per_m2": {"r²SCAN+rVV10": -0.45, "r²SCAN": -0.42, "PBEsol": -0.44, "LDA": -0.47}, "d33f_pm_per_V": {"r²SCAN+rVV10": 3.34, "r²SCAN": 3.03, "PBEsol": 3.34, "LDA": 3.45}, "e31f_C_per_m2": {"r²SCAN+rVV10": -1.1, "r²SCAN": -1.02, "PBEsol": -1.05, "LDA": -1.13}, "thickness_coupling_kt2_percent": {"r²SCAN+rVV10": 2.6, "r²SCAN": 2.1, "PBEsol": 2.3, "LDA": 2.7}, "C33_GPa": {"r²SCAN+rVV10": 263, "r²SCAN": 260, "PBEsol": 250, "LDA": 267}, "C11_GPa": {"r²SCAN+rVV10": 258, "r²SCAN": 258, "PBEsol": 246, "LDA": 259}, "C12_GPa": {"r²SCAN+rVV10": 135, "r²SCAN": 132, "PBEsol": 129, "LDA": 138}, "C13_GPa": {"r²SCAN+rVV10": 120, "r²SCAN": 115, "PBEsol": 114, "LDA": 125}, "C44_GPa": {"r²SCAN+rVV10": 56, "r²SCAN": 57, "PBEsol": 53, "LDA": 54}, "sound_speed_along_c_km_per_s": {"r²SCAN+rVV10": 6.49, "r²SCAN": 6.46, "PBEsol": 6.33, "LDA": 6.45}, "gap_eV": {"r²SCAN+rVV10": 1.74, "r²SCAN": 1.74, "PBEsol": 1.34, "LDA": 1.5, "HSE06": 2.53}, "lattice_constants_A": {"r²SCAN+rVV10": [3.281, 5.39], "r²SCAN": [3.288, 5.404], "PBEsol": [3.282, 5.395], "LDA": [3.251, 5.345]}, "what_explains_them_in_r²SCAN+rVV10": {"c_over_a": 1.643, "mean_u": 0.377, "least_and_most_buckling_of_a_column_A": [0.4, 0.81], "volume_per_cation_site_A3": 25.12, "density_g_per_cm3": 6.406, "by_element": {"Ga": {"coordination": 3.9, "bond_A": 1.949, "bader_charge_e": 1.63, "born_charge_11_33_e": [2.69, 2.8], "shift_against_N_pm_per_MV_per_cm": 0.29, "shift_against_N_pm_per_percent_of_strain": 0.48}, "Ca": {"coordination": 4.0, "bond_A": 2.269, "bader_charge_e": 1.44, "born_charge_11_33_e": [2.23, 2.27], "shift_against_N_pm_per_MV_per_cm": 0.38, "shift_against_N_pm_per_percent_of_strain": 2.33}, "Hf": {"coordination": 4.0, "bond_A": 2.037, "bader_charge_e": 2.3, "born_charge_11_33_e": [3.53, 3.74], "shift_against_N_pm_per_MV_per_cm": 0.34, "shift_against_N_pm_per_percent_of_strain": 1.56}, "N": {"coordination": 3.6, "bond_A": 1.98, "bader_charge_e": -1.71, "born_charge_11_33_e": [-2.75, -2.87]}}, "mean_stress_in_the_plane_GPa": -5.4, "effective_polar_frequency_11_33_per_cm": [508, 461], "ions'_part_of_the_permittivity_33": {"linear": 6.59, "between fields of ±1 MV/cm": 6.59}, "with_the_ions_clamped": {"e33_C_per_m2": -0.89, "C33_GPa": 380}, "ions'_part_of_e33_C_per_m2": {"linear": 1.77, "between strains of ±0.5%": 1.77}}}}, "changes": {"from": "GaN with Ca on 16.7% of the cation sites and Hf on 16.7% of the cation sites, as a (0001) film at 0% biaxial strain", "the wurtzite phase's static permittivity along c": {"r²SCAN+rVV10": -0.94, "r²SCAN": -1.03, "PBEsol": -1.01, "LDA": -0.92, "methods_agree_on_the_sign": "yes"}, "the wurtzite phase's e33, in C/m²": {"r²SCAN+rVV10": -0.54, "r²SCAN": -0.51, "PBEsol": -0.55, "LDA": -0.59, "methods_agree_on_the_sign": "yes"}, "the wurtzite phase's d33 with its plane clamped, in pm/V": {"r²SCAN+rVV10": -3.05, "r²SCAN": -2.83, "PBEsol": -3.27, "LDA": -3.37, "methods_agree_on_the_sign": "yes"}, "the wurtzite phase's thickness coupling kt², in %": {"r²SCAN+rVV10": -4.5, "r²SCAN": -3.8, "PBEsol": -4.5, "LDA": -5.1, "methods_agree_on_the_sign": "yes"}, "the wurtzite phase's C33, in GPa": {"r²SCAN+rVV10": 41, "r²SCAN": 39, "PBEsol": 40, "LDA": 46, "methods_agree_on_the_sign": "yes"}}, "r²SCAN+rVV10_structure_of_the_wurtzite_phase": {"cell_A": [[9.842, 0.0, 0.0], [0.0, 11.365, 0.0], [0.0, 0.0, 10.781]], "fractional_positions": {"Ga": "0.9976 0.0079 0.9927; 0.1687 0.2428 0.9984; 0.0018 0.1570 0.2456; 0.9954 0.0077 0.5023; 0.1582 0.2577 0.5037; 0.9977 0.1706 0.7462; 0.1648 0.4167 0.7432; 0.9879 0.6698 0.2638; 0.1575 0.9270 0.2579; 0.9937 0.4987 0.5147; 0.9899 0.6676 0.7423; 0.1601 0.9181 0.7463; 0.3303 0.1659 0.2571; 0.5068 0.4082 0.2586; 0.5094 0.2506 0.4963; 0.3310 0.4964 0.0159; 0.5012 0.7421 0.9948; 0.5124 0.9231 0.2613; 0.5162 0.7533 0.5025; 0.5066 0.9053 0.7414; 0.8348 0.2453 0.9884; 0.6723 0.1583 0.2579; 0.6743 0.9987 0.5035; 0.8358 0.2454 0.5023; 0.6703 0.1662 0.7362; 0.8331 0.4123 0.7428; 0.6598 0.4962 0.9960; 0.8346 0.9218 0.2595; 0.6792 0.4994 0.5053; 0.8311 0.7568 0.5091; 0.6712 0.6644 0.7415; 0.8405 0.9250 0.7452", "Ca": "0.1663 0.4010 0.2505; 0.3372 0.9933 0.0089; 0.3404 0.0069 0.4830; 0.3311 0.1559 0.7397; 0.5077 0.4157 0.7534; 0.3360 0.6846 0.7696; 0.6657 0.0041 0.9883; 0.8119 0.7573 0.9863", "Hf": "0.9960 0.4949 0.9897; 0.1430 0.7564 0.0110; 0.1603 0.7529 0.4989; 0.5045 0.2531 0.0103; 0.3364 0.6736 0.2336; 0.3357 0.4980 0.4978; 0.8330 0.4085 0.2504; 0.6700 0.6672 0.2553", "N": "0.9954 0.9968 0.1834; 0.1652 0.2189 0.1755; 0.9991 0.1695 0.4314; 0.1540 0.4256 0.4559; 0.0030 0.0095 0.6823; 0.1440 0.2611 0.6814; 0.0027 0.1731 0.9320; 0.1739 0.4131 0.9435; 0.9827 0.5133 0.1807; 0.1485 0.7557 0.2061; 0.9871 0.6603 0.4449; 0.1386 0.9149 0.4334; 0.9964 0.5009 0.6980; 0.1392 0.7568 0.6828; 0.0023 0.6576 0.9241; 0.1487 0.9129 0.9304; 0.3368 0.9954 0.2294; 0.5069 0.2444 0.2049; 0.3292 0.2074 0.4314; 0.5204 0.4188 0.4387; 0.3329 0.9622 0.6889; 0.5184 0.2393 0.6673; 0.3378 0.1820 0.9483; 0.4912 0.4221 0.9670; 0.3549 0.5003 0.2019; 0.5112 0.7609 0.1840; 0.3423 0.6739 0.4306; 0.5319 0.9043 0.4346; 0.3161 0.5021 0.6796; 0.5239 0.7473 0.6735; 0.3197 0.6663 0.9979; 0.5027 0.8857 0.9183; 0.6724 0.0004 0.2023; 0.8358 0.2411 0.1784; 0.6747 0.1647 0.4372; 0.8390 0.4124 0.4412; 0.6720 0.9994 0.6861; 0.8359 0.2501 0.6833; 0.6692 0.1918 0.9174; 0.8223 0.4126 0.9329; 0.6665 0.4951 0.1860; 0.8348 0.7564 0.2051; 0.6772 0.6628 0.4428; 0.8383 0.9187 0.4439; 0.6940 0.5086 0.6781; 0.8328 0.7560 0.6915; 0.6370 0.6439 0.9219; 0.8534 0.9326 0.9182"}}, "run_times": ["one phase's search with PET-MAD, and its r²SCAN+rVV10 relaxations in our DFT code, 2 runs (96 atoms): 206 to 270 s each on 8 vCPUs (AMD EPYC).", "one phase's r²SCAN+rVV10 relaxations in our DFT code as a clamped film, with starts and steps from PET-MAD (96 atoms): 224 s on 8 vCPUs (Intel Xeon).", "r²SCAN+rVV10 relaxations and responses to fields and strains, for 1 phase, in our DFT code (96 atoms): 150 s on one H100.", "the phases relaxed again in r²SCAN, in our DFT code, with steps from PET-MAD (96 atoms): 256 s on 8 vCPUs (Intel Xeon).", "r²SCAN relaxations and responses to fields and strains, for 1 phase, in our DFT code (96 atoms): 99 s on one H100.", "the phases relaxed again in PBEsol, in our DFT code, with steps from PET-MAD (96 atoms): 298 s on 8 vCPUs (Intel Xeon).", "PBEsol relaxations and responses to fields and strains, for 1 phase, in our DFT code (96 atoms): 83 s on one H100.", "the phases relaxed again in LDA, in our DFT code, with steps from PET-MAD (96 atoms): 116 s on 8 vCPUs (Intel Xeon).", "LDA relaxations and responses to fields and strains, for 1 phase, in our DFT code (96 atoms): 75 s on one H100.", "HSE06 single points in our DFT code, with a search for lower electronic states (96 atoms): 14 s on one H100."]}